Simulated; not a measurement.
{"formula": "TlHP2O6", "space_group": "P-1", "property": "effective masses", "method": {"name": "r²SCAN without spin–orbit coupling or phonons, as the bare bands' conductivity masses, averaged over each edge's carriers at 300 K", "program": "The DFT code and BoltzTraP2 26.3.1", "known_error": "Without spin–orbit coupling, masses in compounds of Tl, Pb, Bi, Po or At can be far off, and in our tests on two lead chalcogenides were about four times the measured ones or more."}, "notes": ["A carrier's mass is the harmonic mean over directions.", "The distance to the next band is the least at one k-point, among the states within 0.1 eV of the edge.", "Spin–orbit coupling on its heavy atoms can change the masses markedly.", "Coordinates of k are in the reciprocal axes of the conventional cell.", "The remaining notes are on the crystal's structure and ground state.", "The gap in r²SCAN is typically 20 to 30% too narrow, by our tests.", "With spin–orbit coupling a gap in r²SCAN is usually too narrow, so it needn't be nearer the real one than the gap without."], "caution": "The crystal's structure or ground state is in some doubt; see the notes after the results.", "structure": {"cell": {"a": 4.604, "b": 7.179, "c": 10.323, "alpha": 105.5, "beta": 112.65, "gamma": 89.67}, "sites": [["Tl", "2i", 0.1689, 0.1976, 0.4181], ["H", "2i", 0.1628, 0.7125, 0.8987], ["P", "2i", 0.0415, 0.6656, 0.2387], ["P", "2i", 0.5475, 0.164, 0.865], ["O", "2i", 0.0435, 0.5394, 0.7732], ["O", "2i", 0.245, 0.2593, 0.8797], ["O", "2i", 0.1495, 0.8117, 0.3853], ["O", "2i", 0.473, -0.0212, 0.7485], ["O", "2i", 0.2976, 0.6637, 0.168], ["O", "2i", 0.2401, 0.8428, 0.9809]], "relaxed_in": "r²SCAN", "starting_structure": "a guess, made by putting other elements into another crystal's structure, and relaxing or resizing it with learned potentials"}, "values": {"electron_mass_mₑ": 1.0, "electron_masses_by_direction_mₑ": {"at 7° from a": 0.79, "at 24° from [111]": 1.0, "at 6° from [1−11]": 1.6}, "electron_mass_within_layers_mₑ": 0.96, "electron_density_of_states_mass_mₑ": 1.6, "effective_density_of_conduction_states_at_300_K_per_cm3": 5e+19, "conduction_bottom_at": "near k = (−0.02, 0.28, 0.41)", "distance_to_the_next_conduction_band_eV": 0.59, "hole_mass_mₑ": 3.0, "hole_masses_by_direction_mₑ": {"at 6° from b": 1.7, "at 6° from a": 2.8, "at 4° from the normal to the ab plane": 19}, "hole_mass_within_layers_mₑ": 2.1, "hole_density_of_states_mass_mₑ": 5.0, "effective_density_of_valence_states_at_300_K_per_cm3": 2.8e+20, "valence_top_at": "near k = (−0.37, 0.04, 0.35)", "distance_to_the_next_valence_band_eV": 0.01}, "ground_state": {"method": "r²SCAN", "program": "dft", "energy_above_hull_meV_per_atom": 0, "magnetic_order": "none"}, "notes_on_the_results": {"notes": ["The remaining notes are on the crystal's structure and ground state.", "The crystal's relaxation moved far from the starting structure."]}, "run_times": {"this_property": ["r²SCAN single point with band energies, 5 runs (20 atoms, 36 k-points): from 8 s (bands at 268 k-points) to 25 s (bands at 307 k-points) on 16 vCPUs, summing to 76 s.", "r²SCAN single point with band energies (20 atoms, 36 k-points, bands at 2 k-points): 8 s on 4 vCPUs (AMD EPYC).", "BoltzTraP2, band interpolation and Boltzmann transport (20 atoms, 3 bands, 633 irreducible k-points): 6 s on 4 vCPUs (AMD EPYC).", "Together these used 21 vCPU-minutes."]}}